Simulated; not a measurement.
{"material": "amorphous SiO₂/largely crystalline HfO₂ with an oxide layer of 50% Ba and 50% Mg", "family": "dipole layers between amorphous silica and largely crystalline hafnia", "design": {"dopant": "Ba", "codopant": "Mg", "share": 50}, "added_cations_1e14_per_cm2": {"Ba": 3.63, "Mg": 3.63}, "method": "Learned potentials made this structure. NEP89 quenched the two films, and PET-MAD relaxed them, and then, with every mass set to 25 u, melted the middle of the stack at 5000 K, held it at 3200 K for 4.5 ps, cooled it to 1400 K in 9 ps and then to 100 K, and relaxed it. r²SCAN at 500 eV (PAW, Γ point, dipole correction) then relaxed it for up to 12 steps, towards 0.12 eV/Å. Atoms tagged 0 stayed where the potentials put them, and those tagged 2 moved as one body. The undoped stacks' and crystalline oxides' values were calculated beforehand in the DFT code, with the same PAW files. A threshold shift is the vacuum step of a blank, which is the same stack with a layer of HfO₂, less this stack's.", "check_against_measurements": "This method missed its check: for six elements, differences between mean shifts were 0.32 V off, where 0.25 was allowed and predicting no change gives 0.44. That supports a large change's direction, and not its size. The other quantities are unchecked. No measured shift was compared for Ba.", "limits": "There is no silicon channel, gate metal or fixed charge, and the layer was put at the interface by hand. The potentials have no explicit long-range electrostatics. PET-MAD's energies favour large dipoles more than r²SCAN's do, so it probably exaggerates differences between layers. The slab's free faces can set its gap. The melt's height is fixed by an assumed volume for each oxide, which the added thickness mostly repeats.", "note": "This is one small glass. Its step scatters from glass to glass by 0.6 to 1.2 V, depending on the layer, so only the mean of many is a prediction. A state's shares are as the DFT code divides it among the atoms, and another division would give other shares.", "zero_of_the_shifts": "The blank only adds HfO₂ to HfO₂, which should shift nothing, yet its vacuum step lies 0.26 ± 0.05 V from that of the stack with no layer, for an unknown cause. So the zero of these shifts is unsure by about that much, and those from the blank were mostly more negative than the measured ones.", "threshold_shift_of_all_cells_V": {"mean": -0.983, "standard_error": 0.074, "cells": 128, "mean_from_the_stack_with_no_layer": -0.718}, "r2SCAN": {"vacuum_step_hafnia_less_silica_eV": -1.76, "slab_gap_eV": 4.066, "highest_filled_state_shares": {"O": 0.94, "Si": 0.04, "Hf": 0.0, "Ba": 0.01, "Mg": 0.0}, "lowest_empty_state_shares": {"O": 0.4, "Si": 0.0, "Hf": 0.6, "Ba": 0.0, "Mg": 0.0}, "threshold_shift_V": 0.753, "largest_force_left_eV_per_angstrom": 0.098, "dopants": {"Ba": {"effective_coordination_number": 6.22, "oxygen_bond_angstrom": 2.75, "share_of_its_oxygens_on_Si": 0.91, "share_of_its_oxygens_on_Hf": 0.22}, "Mg": {"effective_coordination_number": 3.98, "oxygen_bond_angstrom": 2.014, "share_of_its_oxygens_on_Si": 0.5, "share_of_its_oxygens_on_Hf": 0.61}}, "Si_O_Si_bridges": 41, "oxygens_on_one_Si": 14, "O_O_bonds": 0}, "structure_from_the_learned_potentials": {"cell_angstrom": [10.5, 10.5, 29.0], "elements": "O Si O Si O O O O O O Si O Si O O O O Si O Si O O O Si O O Si O O O O Si Si Si O O Si O Si O O O O O O O Si Si Si O Si O Si Si O Si O O O O Si O Si Si O O O O O O Si O O Hf O O Hf Hf Hf Hf O Hf O O Hf O Hf Hf Hf Hf O Hf O O O Hf O O Hf Hf O O O O O O O O O O O Hf Hf O O O O O Hf O Hf Hf O Hf Hf O O O Hf O O O O O O O Hf O O O O O O O O Ba Ba O O Ba Mg O O Mg O O Mg O Mg Ba", "tags": "0111001110100100101001000110011000001110001100011101000001111011111110112112122221121222211112211221122221221212112122212112111222211211111212111111111111111111", "positions_angstrom": [[3.092, 1.121, 7.623], [10.491, 8.707, 11.675], [5.311, 5.942, 9.745], [5.506, 1.975, 11.005], [2.183, 6.984, 5.831], [3.866, 6.94, 7.872], [1.6, 2.22, 9.578], [10.229, 7.786, 10.313], [2.565, 0.859, 11.735], [9.058, 6.115, 8.541], [2.622, 9.891, 10.949], [5.565, 9.463, 7.464], [1.804, 0.98, 8.588], [0.417, 5.195, 10.143], [3.583, 2.873, 5.808], [0.832, 9.074, 6.47], [9.982, 10.271, 11.578], [8.568, 6.41, 7.03], [2.002, 10.139, 9.48], [7.041, 9.083, 8.026], [3.903, 4.361, 8.105], [9.748, 8.006, 12.882], [1.005, 6.893, 8.143], [4.42, 4.039, 6.591], [9.868, 6.897, 6.141], [6.063, 0.484, 11.18], [8.078, 2.206, 14.454], [9.535, 0.22, 5.462], [8.294, 2.97, 8.091], [0.187, 2.387, 12.267], [4.133, 2.022, 10.158], [8.001, 0.454, 5.994], [0.483, 0.132, 6.196], [3.167, 1.306, 6.017], [6.786, 10.088, 5.257], [8.024, 4.979, 6.408], [1.755, 5.082, 11.075], [6.134, 8.531, 12.224], [5.651, 3.931, 13.449], [7.524, 7.674, 7.272], [7.779, 2.079, 5.816], [0.487, 0.898, 7.643], [6.75, 8.989, 9.632], [8.34, 4.413, 10.5], [7.997, 10.326, 7.524], [5.934, 3.531, 6.798], [3.774, 6.914, 6.228], [8.134, 3.024, 9.733], [2.657, 2.214, 10.788], [1.679, 8.841, 11.759], [7.532, 3.424, 6.74], [1.475, 5.686, 12.503], [3.947, 5.738, 8.979], [5.308, 9.598, 5.867], [4.627, 8.132, 5.516], [0.841, 7.464, 6.619], [4.285, 0.281, 5.45], [6.492, 2.883, 10.092], [5.196, 2.669, 12.446], [7.427, 1.27, 15.569], [9.58, 1.349, 11.838], [4.343, 5.45, 5.763], [10.43, 6.521, 9.307], [5.8, 9.382, 10.931], [5.979, 5.22, 12.536], [0.709, 7.785, 16.602], [2.512, 3.656, 11.457], [2.836, 5.896, 10.172], [8.864, 1.768, 10.422], [1.712, 0.873, 5.385], [1.02, 6.406, 15.753], [4.477, 4.276, 14.507], [3.9, 3.092, 21.737], [6.821, 8.705, 18.151], [3.172, 1.344, 19.926], [9.1, 8.338, 23.691], [1.479, 8.524, 18.306], [10.397, 3.087, 23.319], [2.486, 8.339, 22.219], [5.149, 3.087, 23.321], [6.62, 10.087, 21.929], [9.474, 4.14, 16.542], [8.213, 10.167, 18.007], [9.149, 6.586, 21.734], [9.293, 10.031, 19.621], [9.1, 1.34, 23.691], [10.397, 6.586, 23.319], [10.398, 10.086, 23.32], [7.734, 1.337, 22.216], [1.353, 4.778, 18.564], [1.681, 1.372, 16.053], [4.152, 3.213, 19.592], [5.685, 10.475, 18.424], [9.149, 10.086, 21.734], [3.851, 8.34, 23.695], [6.593, 4.73, 18.172], [8.417, 1.368, 20.103], [3.85, 4.844, 23.695], [2.484, 4.84, 22.22], [4.056, 6.476, 19.468], [7.213, 8.239, 16.273], [1.041, 4.838, 23.742], [3.85, 1.34, 23.694], [9.1, 4.839, 23.692], [1.372, 6.589, 21.93], [9.98, 6.021, 15.214], [9.151, 3.088, 21.733], [6.294, 8.336, 23.739], [0.222, 2.951, 18.198], [6.622, 3.087, 21.931], [5.658, 2.869, 18.324], [5.148, 10.086, 23.32], [1.795, 1.413, 17.881], [7.945, 8.448, 20.077], [6.293, 1.337, 23.742], [2.348, 6.588, 18.285], [1.371, 3.088, 21.932], [1.372, 10.089, 21.931], [7.735, 4.837, 22.216], [8.193, 3.144, 17.902], [2.484, 1.339, 22.22], [9.126, 6.513, 19.633], [10.377, 8.126, 19.447], [7.734, 8.338, 22.216], [4.102, 9.97, 19.528], [2.759, 4.8, 20.107], [5.151, 8.136, 19.272], [3.9, 10.089, 21.736], [5.148, 6.587, 23.32], [6.621, 6.587, 21.929], [3.9, 6.59, 21.735], [0.019, 4.827, 20.1], [9.459, 2.988, 14.915], [1.042, 8.338, 23.743], [7.699, 5.018, 16.361], [4.855, 5.697, 17.568], [9.25, 3.189, 19.653], [9.896, 5.706, 17.907], [7.918, 4.722, 20.009], [1.042, 1.337, 23.743], [8.448, 1.309, 13.098], [6.293, 4.836, 23.741], [2.718, 8.398, 20.063], [2.879, 10.004, 17.937], [1.258, 4.838, 16.424], [3.896, 6.953, 12.69], [9.339, 5.36, 12.734], [7.103, 3.433, 14.003], [5.304, 4.929, 19.903], [7.775, 9.348, 14.028], [6.502, 4.955, 10.702], [2.793, 3.272, 18.096], [2.476, 6.555, 15.056], [8.515, 6.806, 16.492], [4.119, 9.261, 10.802], [0.513, 0.02, 18.724], [6.981, 1.378, 17.576], [7.528, 6.688, 18.369], [3.75, 5.352, 15.995], [1.835, 2.876, 14.125]]}, "structure_after_r2SCAN": {"cell_angstrom": [10.5, 10.5, 29.0], "elements": "O Si O Si O O O O O O Si O Si O O O O Si O Si O O O Si O O Si O O O O Si Si Si O O Si O Si O O O O O O O Si Si Si O Si O Si Si O Si O O O O Si O Si Si O O O O O O Si O O Hf O O Hf Hf Hf Hf O Hf O O Hf O Hf Hf Hf Hf O Hf O O O Hf O O Hf Hf O O O O O O O O O O O Hf Hf O O O O O Hf O Hf Hf O Hf Hf O O O Hf O O O O O O O Hf O O O O O O O O Ba Ba O O Ba Mg O O Mg O O Mg O Mg Ba", "tags": "0111001110100100101001000110011000001110001100011101000001111011111110112112122221121222211112211221122221221212112122212112111222211211111212111111111111111111", "positions_angstrom": [[3.092, 1.121, 7.623], [10.633, 8.648, 11.662], [5.278, 5.894, 9.836], [5.636, 1.923, 11.003], [2.183, 6.984, 5.831], [3.866, 6.94, 7.872], [1.684, 2.222, 9.574], [10.283, 7.677, 10.366], [2.729, 0.804, 11.7], [9.058, 6.115, 8.541], [2.724, 9.846, 10.902], [5.565, 9.463, 7.464], [1.804, 0.98, 8.588], [0.466, 5.114, 10.105], [3.583, 2.873, 5.808], [0.832, 9.074, 6.47], [10.159, 10.201, 11.445], [8.568, 6.41, 7.03], [2.043, 10.131, 9.464], [7.041, 9.083, 8.026], [3.903, 4.361, 8.105], [9.906, 8.022, 12.927], [1.005, 6.893, 8.143], [4.42, 4.039, 6.591], [9.868, 6.897, 6.141], [6.177, 0.425, 11.174], [8.55, 2.155, 14.398], [9.535, 0.22, 5.462], [8.294, 2.97, 8.091], [0.532, 2.266, 12.129], [4.254, 2.017, 10.176], [8.001, 0.454, 5.994], [0.483, 0.132, 6.196], [3.167, 1.306, 6.017], [6.786, 10.088, 5.257], [8.024, 4.979, 6.408], [1.808, 5.042, 11.042], [6.227, 8.475, 12.195], [6.017, 3.798, 13.461], [7.524, 7.674, 7.272], [7.779, 2.079, 5.816], [0.487, 0.898, 7.643], [6.81, 8.937, 9.62], [8.458, 4.382, 10.504], [7.997, 10.326, 7.524], [5.934, 3.531, 6.798], [3.774, 6.914, 6.228], [8.254, 2.994, 9.735], [2.753, 2.188, 10.773], [1.814, 8.765, 11.714], [7.532, 3.424, 6.74], [1.553, 5.619, 12.484], [3.947, 5.738, 8.979], [5.308, 9.598, 5.867], [4.627, 8.132, 5.516], [0.841, 7.464, 6.619], [4.285, 0.281, 5.45], [6.627, 2.822, 10.099], [5.438, 2.577, 12.48], [7.987, 1.205, 15.546], [9.853, 1.291, 11.735], [4.343, 5.45, 5.763], [10.454, 6.457, 9.304], [5.882, 9.341, 10.914], [6.269, 5.112, 12.556], [1.493, 7.635, 16.538], [2.693, 3.674, 11.381], [2.808, 5.936, 10.124], [9.058, 1.758, 10.375], [1.712, 0.873, 5.385], [1.766, 6.28, 15.644], [4.923, 4.026, 14.604], [4.898, 2.957, 21.644], [7.71, 8.595, 18.098], [4.093, 1.214, 19.861], [10.099, 8.204, 23.599], [2.37, 8.382, 18.188], [11.396, 2.952, 23.227], [3.484, 8.205, 22.126], [6.148, 2.953, 23.228], [7.619, 9.953, 21.836], [10.256, 4.03, 16.425], [9.115, 10.044, 17.925], [10.148, 6.452, 21.641], [10.217, 9.896, 19.518], [10.099, 1.206, 23.598], [11.396, 6.452, 23.226], [11.397, 9.952, 23.228], [8.733, 1.203, 22.123], [2.228, 4.619, 18.464], [2.412, 1.235, 15.932], [5.038, 3.09, 19.498], [6.57, 10.36, 18.373], [10.148, 9.952, 21.641], [4.85, 8.206, 23.602], [7.455, 4.62, 18.095], [9.35, 1.238, 20.009], [4.849, 4.709, 23.603], [3.483, 4.706, 22.127], [4.947, 6.35, 19.353], [7.96, 8.147, 16.204], [2.04, 4.703, 23.649], [4.849, 1.206, 23.601], [10.099, 4.704, 23.599], [2.371, 6.455, 21.838], [10.738, 5.863, 15.144], [10.15, 2.953, 21.64], [7.292, 8.202, 23.647], [1.11, 2.791, 18.12], [7.621, 2.952, 21.838], [6.55, 2.746, 18.274], [6.147, 9.952, 23.228], [2.672, 1.27, 17.738], [8.885, 8.317, 19.989], [7.292, 1.202, 23.649], [3.236, 6.434, 18.135], [2.37, 2.953, 21.839], [2.37, 9.955, 21.839], [8.734, 4.703, 22.123], [9.055, 3.044, 17.812], [3.483, 1.204, 22.127], [10.037, 6.384, 19.532], [11.3, 7.982, 19.348], [8.733, 8.203, 22.124], [4.986, 9.837, 19.432], [3.669, 4.677, 19.998], [6.052, 8.01, 19.192], [4.898, 9.954, 21.643], [6.147, 6.452, 23.227], [7.62, 6.452, 21.836], [4.899, 6.456, 21.643], [0.938, 4.692, 20.014], [9.967, 2.907, 14.792], [2.041, 8.203, 23.651], [8.498, 4.928, 16.26], [5.695, 5.559, 17.487], [10.148, 3.068, 19.551], [10.752, 5.513, 17.83], [8.834, 4.603, 19.928], [2.041, 1.202, 23.651], [8.791, 1.253, 13.032], [7.292, 4.702, 23.649], [3.631, 8.244, 19.945], [3.779, 9.873, 17.817], [2.095, 4.716, 16.309], [4.142, 6.829, 12.492], [9.47, 5.356, 12.777], [7.516, 3.342, 13.957], [6.21, 4.821, 19.813], [7.921, 9.365, 13.959], [6.618, 4.937, 10.66], [3.676, 3.126, 17.985], [3.187, 6.464, 14.909], [9.296, 6.732, 16.346], [4.22, 9.222, 10.73], [1.424, -0.132, 18.607], [7.821, 1.266, 17.54], [8.43, 6.577, 18.278], [4.368, 5.222, 16.019], [2.299, 2.775, 14.007]]}, "run_times": ["melt and quench of 2 cells with the learned potential PET-MAD, 64 runs (160 atoms): 2,010 to 4,848 s each on 4 vCPUs (AMD EPYC, Intel Xeon).", "r²SCAN relaxation, 128 runs (160 atoms): 110 to 1,041 s each on 16 vCPUs (AMD EPYC, Intel Xeon).", "HSE06 single point, 4 runs (160 atoms): 398 to 559 s each on 16 vCPUs (AMD EPYC)."]}